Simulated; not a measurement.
{"formula": "Mg3HgSe4", "space_group": "Pmn2_1", "property": "point defect", "of": {"defect": "Hg vacancy"}, "method": {"name": "r²SCAN+rVV10 supercell at one k-point, searched from several starting structures in PBEsol, corrected for its size, and set against HSE06's band edges", "program": "VASP 6.6.1, with our DFT code for the band edges and the permittivity, and pydefect 0.10.1 for the correction", "known_error": "This sort of defect wasn't checked systematically, but donors' levels deeper than 0.1 eV were 0.4 eV from measured ones on average, and anion vacancies' 0.6 eV; formation energies were 0.5 eV off for Schottky and Frenkel pairs, nearly all in halides, and a like calculation of neutral oxygen vacancies was 0.8 eV off."}, "notes": ["Charges from +4 to −2 were calculated, in a supercell of 48 atoms whose images lie 10.1 Å apart. There, at one mean-value k-point, away from Γ, VASP relaxed 50 defect structures with PBEsol, and then, with r²SCAN+rVV10, the best at each charge that the defect held. A relaxation stops, often at its first step in the second functional, once it is predicted to gain under 4 meV more in the first or 8 meV in the second, and that gain is counted. One that runs out of steps may have up to 50 meV left. The size correction (after Kumagai and Oba) uses a static permittivity of 8.5 to 9.2 by axis.", "The remaining notes are on the crystal's structure and ground state.", "The gap in r²SCAN+rVV10 is typically 20 to 30% too narrow, by our tests."], "caution": "Some of these results are doubtful; see the notes after them.", "values": {"stable_charges": null, "transition_levels": null, "formation_energy_with_fermi_level_at_valence_band_top_eV": null, "formation_energy_with_fermi_level_in_mid_gap_eV": null}, "structure": {"cell": {"a": 8.466, "b": 7.33, "c": 6.896}, "sites": [["Mg", "2a", 0, 0.1674, 0], ["Mg", "4b", 0.2496, 0.3337, 0.4996], ["Hg", "2a", 0, 0.833, 0.5028], ["Se", "2a", 0, 0.1767, 0.372], ["Se", "2a", 0, 0.8342, 0.8905], ["Se", "4b", 0.2425, 0.3378, 0.8718]], "relaxed_in": "r²SCAN+rVV10", "starting_structure": "a calculated one from the Alexandria database"}, "ground_state": {"method": "r²SCAN+rVV10", "program": "our DFT code", "energy_above_hull_meV_per_atom": 30, "magnetic_order": "none"}, "notes_on_the_results": {"notes": ["The band edges are HSE06's, by our DFT code, 2.6 eV apart. Aligned by the mean electrostatic potential, HSE06's valence-band top lies 0.31 eV below r²SCAN+rVV10's, and its conduction-band bottom 0.17 eV above r²SCAN+rVV10's, whose gap is 2.09 eV with the supercell's settings. These values leave out spin–orbit coupling, which narrows the ground state's gap by 0.10 eV. Unless it is said below, a deep level stays put while those edges move, so its depth changes by that edge's shift.", "The defect's levels aren't settled, since at a charge of +4, +3 and +2 the whole cell rearranged. Started from the same rearrangement, the perfect supercell gains nothing that matters in PBEsol, so the rearrangement is the defect's own, and reaches too far for this cell.", "The study goes on without counting those runs of the defect, so none of the numbers below is settled. As the Fermi level rises through the gap, the defect's charge goes from +2 to −1, then −2. (+2/−1) isn't settled: it comes out 0.56 eV above the valence-band top and 2.01 eV below the conduction-band bottom, but would move towards the trapped hole's level by as much as that one is too deep, divided by its change of charge. The crossing (+2/−2) doesn't depend on that, and lies 0.82 eV above the valence-band top. (−1/−2) lies 1.60 eV above the valence-band top and 0.97 eV below the conduction-band bottom: its hole traps itself on a single Se (one with 3 Mg neighbours). That comes from the closed shell's own orbital, counted from the band edge, which avoids the self-interaction that spreads such a carrier. This level moves with that edge, so HSE06's shift is no part of its depth.", "At a charge of −2, its 4 nearest Se (at first 2.67 Å away) move about 0.15 Å inwards. At a charge of +2, one Se atom nearby moves 3.3 Å, into the empty site, and then has 3 Se at 2.57 to 2.61 Å. At a charge of −1 the defect has the trapped hole. 79% of its orbital is on one Se. The Se's 3 bonds to Mg, of 2.50 Å, lengthen by 0.12 Å. The Se moves 0.28 Å relative to those neighbours.", "Formation energy, not settled: 1.85 eV with the Fermi level in mid-gap (1.46 eV at the valence-band top and −0.41 eV at the conduction-band bottom), under the conditions of growth that favour the defect most, with a chemical potential, counted from the element at 0 K, of −0.44 eV for Hg, in equilibrium with solid HgSe from the Materials Project, solid MgSe from the Materials Project and solid MgSe₂ from the Materials Project. Under the conditions that favour it least, it costs 0.44 eV more. Where the energy is below zero, the defect would form until it had moved the Fermi level. These energies put the crystal 30 meV per atom above its competing phases of other formulas, which is within the functional's error, so it is taken as level with them, which narrows the chemical potentials' range or fixes them.", "At a charge of −1 the defect can capture an electron from the conduction-band bottom, which frees 0.97 eV. Its luminescence isn't settled, since its levels aren't, so these numbers are only for information. The atoms then move, by 4.1 amu^½ Å in mass-weighted distance, and give 0.52 eV to phonons, so the emission peaks at 0.45 eV. Of that relaxation, 0.14 eV is the correction for the cell's size, mostly for the ions' polarisation beyond it. The motion and its forces are only those within the cell. By the forces that set off that motion, the phonons' mean energy is 30 meV, and so the Huang–Rhys factor is 17. That makes the band 0.29 eV wide at half its height in the cold, and 0.41 eV at 300 K. The two states' parabolas cross 0.10 eV up, which is the classical barrier to capture without light. Any error in HSE06's gap passes into these energies.", "At a charge of +4, +3, +2, +1 and 0 at least one starting structure didn't settle, or rearranged the whole cell, and is left out. At a charge of 0 or above, the vacancy's holes can bond the anions around it in many ways. So further starting structures brought those anions together, or moved one towards the empty site. The most promising new structures, if any, were also relaxed in r²SCAN+rVV10, and count where it finds them clearly lower. A still lower one isn't ruled out.", "These further numbers aren't settled. States at a charge of +4, +3 and +2 aren't counted, since the whole cell rearranged. If they are counted, then by r²SCAN+rVV10's own states, at +4, +3, +2, +1, 0, −1 and −2, without the trapped one, (+2/−1) lies 0.84 eV above the valence-band top, the uncounted state at a charge of +4 misses being stable by 0.77 eV and the uncounted state at a charge of +3 misses being stable by 0.17 eV.", "At a charge of +2 it has in effect become Se on Hg's site beside a vacancy of Se. No barrier to that change was calculated, so a plain vacancy may persist, with other levels. Only the nearest neighbours are listed, so longer bonds may be left out."]}, "run_times": {"this_property": ["Our DFT code, r²SCAN single point, 2 runs (16 atoms): 12 s (24 k-points) and 42 s (96 k-points) on 4 vCPUs (AMD EPYC).", "Our DFT code, r²SCAN single point with band energies (16 atoms, 24 k-points, bands at 54 k-points): 20 s on 16 vCPUs (AMD EPYC).", "Our DFT code, r²SCAN single point with band energies, 2 runs (16 atoms): 24 s (24 k-points, bands at 9 k-points) and 34 s (54 k-points, bands at 4 k-points) on 4 vCPUs (AMD EPYC).", "Our DFT code, HSE06 single point with band energies (16 atoms, 36 k-points, bands at 1 k-point): 3.1 min on 16 vCPUs (AMD EPYC).", "Our DFT code, r²SCAN DFPT Γ-point phonons, permittivity and Born charges with their ground state (16 atoms, 36 k-points, further k-points of its own for the field's response): 2.1 min on 16 vCPUs (AMD EPYC).", "pydefect, finite-size charge corrections, 55 runs: 2 to 4 s each on 4 vCPUs, summing to 2.1 min.", "Its runs, timed or not, include those on the perfect crystal, and any on an element, but not those behind its hull of competing phases."]}}